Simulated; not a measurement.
{"formula": "Sr2GaSiP", "space_group": "P2_1/m", "property": "point defect", "of": {"defect": "Ho on Sr's site", "site": ["Sr", "2e", 0.231, 0.25, 0.964]}, "method": {"name": "r²SCAN+rVV10 supercell at one k-point, searched from several starting structures in PBEsol, corrected for its size, and set against HSE06's band edges, with the 4f electrons of Ho held in the core, as many as Ho³⁺ has", "program": "VASP 6.6.1, with our DFT code for the band edges and the permittivity, and pydefect 0.10.1 for the correction", "known_error": "This sort of defect wasn't checked systematically, but donors' levels deeper than 0.1 eV were 0.4 eV from measured ones on average, and anion vacancies' 0.6 eV; any level at which the 4f shell of Ho gains or loses an electron is missing, and so is any charge that needs one; formation energies were 0.5 eV off for Schottky and Frenkel pairs, nearly all in halides, and a like calculation of neutral oxygen vacancies was 0.8 eV off."}, "notes": ["Charges from +1 to −1 were calculated, in a supercell of 50 atoms whose images lie 10.9 Å apart. There, at one mean-value k-point, away from Γ, VASP relaxed eleven defect structures with PBEsol, and then, with r²SCAN+rVV10, the best at each charge that the defect held. A relaxation stops, often at its first step in the second functional, once it is predicted to gain under 4 meV more in the first or 8 meV in the second, and that gain is counted. One that runs out of steps may have up to 50 meV left. The size correction (after Kumagai and Oba) uses a static permittivity of 17 to 26 by axis. Of two sites it is on the one that is lowest at a charge of +1, by 0.28 eV in PBEsol. Its other charges were started only there, and on another site its levels may differ.", "Only the nearest neighbours are listed, so longer bonds may be left out."], "caution": "Some of these results are doubtful; see the notes after them.", "values": {"host_band_gap_eV": 0.44, "stable_charges": [1, 0], "further_charges_may_be_stable": true, "transition_levels": [{"charges": "+1/0", "above_valence_band_eV": 0.43, "below_conduction_band_eV": 0.01, "kind": "shallow donor"}], "formation_energy_with_fermi_level_at_valence_band_top_eV": {"+1": 0.55, "0": 0.98}, "formation_energy_with_fermi_level_in_mid_gap_eV": 0.77, "growth_for_these_energies": {"favours_the_defect": "most", "chemical_potentials_from_elements_at_0_K_eV": {"Ho": -2.0, "Sr": -0.93}, "in_equilibrium_with": ["the phases into which the crystal would decompose, in its place", "solid Sr₃P₂ from the Materials Project", "solid SrGaSi from the Materials Project", "solid Sr₂Ga₃Si from OQMD", "solid Sr₄SiP₄ from the Materials Project", "solid HoP from the Materials Project"]}}, "structure": {"cell": {"a": 7.446, "b": 4.199, "c": 9.317, "beta": 107.5}, "sites": [["Sr", "2e", 0.1842, 0.25, 0.4029], ["Sr", "2e", 0.231, 0.25, 0.964], ["Ga", "2e", 0.5024, 0.25, 0.7344], ["Si", "2e", 0.68, 0.25, 0.3004], ["P", "2e", 0.823, 0.25, 0.8232]], "relaxed_in": "r²SCAN+rVV10", "starting_structure": "a calculated one from the Alexandria database"}, "ground_state": {"method": "r²SCAN+rVV10", "program": "our DFT code", "energy_above_hull_meV_per_atom": 102, "magnetic_order": "none"}, "notes_on_the_results": {"notes": ["Aligned by the mean electrostatic potential, HSE06's valence-band top lies 0.21 eV below r²SCAN+rVV10's, and its conduction-band bottom 0.11 eV above r²SCAN+rVV10's, whose gap is 0.12 eV with the supercell's settings. Unless it is said below, a deep level stays put while those edges move, so its depth changes by that edge's shift.", "The level (+1/0) is shallow: no deeper state of its electron was found by a search that began in PBEsol, and a hydrogen-like model with a calculated band mass of 0.42 free-electron masses binds it by roughly 0.013 eV.", "At a charge of +1, it has 3 P at 2.67 to 2.75 Å, 1 Ga at 3.34 Å and 2 Si at 3.35 Å, where Sr had 3 P at 2.92 to 3.00 Å, 1 Ga at 3.35 Å and 2 Si at 3.45 Å.", "These energies put the crystal 102 meV per atom above its competing phases of other formulas, so it is taken as level with them, which narrows the chemical potentials' range or fixes them.", "The 4f electrons of Ho are held in the core, so any band edge, level or trapping that they would bring is left out. At a charge of −1 the extra electrons spread widely from each of the search's usual starting structures that settled in PBEsol, whose conduction band lies too low. So four distorted starting structures were relaxed again at a k-point where that band lies 0.25 eV higher. None gave a settled structure with those electrons localised in the gap. A DX centre isn't ruled out.", "No growth is in equilibrium with so unstable a crystal. Its own atoms' chemical potentials are on average 0.10 eV higher than those that are used, and one element's may be many times that, which would shift the formation energies, but not the levels.", "The remaining notes are on the crystal's structure and ground state.", "In r²SCAN+rVV10, a gap as narrow as this crystal's is often half the real one, or less."]}, "run_times": {"this_property": ["Our DFT code, r²SCAN single point, 2 runs (10 atoms): 6 s (36 k-points) and 14 s (144 k-points) on 4 vCPUs (AMD EPYC).", "Our DFT code, r²SCAN single point with band energies (10 atoms, 90 k-points, bands at 157 k-points): 9 s on 16 vCPUs (AMD EPYC).", "Our DFT code, r²SCAN single point with band energies, 2 runs (10 atoms): 15 s (90 k-points, bands at 35 k-points) and 36 s (72 k-points, bands at 4 k-points) on 4 vCPUs.", "Our DFT code, HSE06 single point with band energies, 4 runs (10 atoms, 70 k-points): from 1.9 min (bands at 4 k-points) to 9.0 min (bands at 8 k-points) on 16 vCPUs, summing to 18 min.", "Our DFT code, r²SCAN DFPT Γ-point phonons, permittivity and Born charges with their ground state (10 atoms, 144 k-points, further k-points of its own for the field's response): 3.4 min on 16 vCPUs (AMD EPYC).", "pydefect, finite-size charge corrections, 10 runs: 2 to 3 s each on 4 vCPUs, summing to 21 s.", "Its runs, timed or not, include those on the perfect crystal, and any on an element, but not those behind its hull of competing phases."]}}